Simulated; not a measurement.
{"formula": "Cu2HgSnTe2S2", "space_group": "C2", "property": "Seebeck coefficient against doping and temperature", "of": {"carriers": "holes"}, "method": {"name": "Boltzmann equation at a constant relaxation time, on HSE06's bands with spin–orbit coupling, as our own script fitted them to its levels and r²SCAN's", "program": "The DFT code and BoltzTraP2 26.3.1", "known_error": "In our tests on five undoped semimetals at 300 K, it had the wrong sign in two, and missed the measured coefficients by 8 to 79 μV/K, while it gave another, Fe₂VAl, a false gap of about 1 eV. In later tests with the DFT code on ScAs and WSi₂, whose bands overlap by over 1 eV, it had the right signs, and missed their small coefficients by up to 7 μV/K. In our tests on 16 doped crystals with gaps under 1 eV in r²SCAN, it missed 66 measured coefficients by 20 μV/K in the median, and nine in ten by under 70."}, "notes": ["BoltzTraP2 interpolated the bands from 407 k-points that symmetry leaves distinct, and misses further points near the edges by about 1 meV.", "The undoped values hang on the gap, and the coefficient above all on the assumption that electrons and holes have the same relaxation time. At 300 and 600 K they hold only for a perfect crystal, since a real one's defects can outnumber so few carriers. At 300 K the coefficient can be tens of μV/K off, since the sums count no state over 18 kT from the Fermi level.", "Each mass is that of one parabolic band with as many holes and the same conductivity or Seebeck coefficient. Those are of the holes alone, and count the undoped crystal's own among them.", "The values without an axis are for grains of all orientations side by side. In so low a symmetry the axes are the conductivity's principal ones, which are found anew at each doping and temperature.", "While one sign of carrier conducts, the coefficient depends on how the relaxation time changes with energy, and not on its length. The second set of values has scattering in proportion to the density of states, which in doped crystals missed measurements by more, nearly always falling short, and sometimes had the wrong sign.", "Doping only moves the Fermi level in the static crystal's bands, which is crude at 10²¹ per cm³. Phonon drag and polarons are left out, and whether the crystal can be so doped or so heated isn't calculated.", "The remaining notes are on the crystal's structure and ground state.", "r²SCAN+rVV10 puts Cu's and Ag's filled d levels too high, so such a compound's gap is typically 0.6 to 1.1 eV too narrow, and can close."], "caution": "Some of these results are doubtful; see the notes after them.", "values": {"net_doping_per_cm3": [1e+18, 1e+19, 1e+20, 1e+21], "seebeck_coefficient_microvolt_per_K": {"300 K": [445, 257, 122, 46], "600 K": [542, 392, 219, 93], "900 K": [-56, 424, 284, 130]}, "seebeck_coefficient_with_scattering_by_density_of_states_microvolt_per_K": {"300 K": [342, 164, 50, 2], "600 K": [-47, 272, 123, 25], "900 K": [-305, -109, 167, 50]}, "seebeck_coefficient_by_axis_microvolt_per_K": {"best conducting": {"300 K": [424, 238, 115, 42], "600 K": [539, 377, 209, 85], "900 K": [-56, 421, 272, 131]}, "second": {"300 K": [457, 266, 122, 49], "600 K": [545, 397, 222, 96], "900 K": [-8, 428, 287, 120]}, "third": {"300 K": [476, 284, 132, 48], "600 K": [544, 410, 230, 100], "900 K": [-108, 425, 296, 140]}}, "conductivity_over_relaxation_time_1e18_per_ohm_m_s": {"300 K": [0.05, 0.48, 3.9, 38], "600 K": [0.043, 0.41, 3.9, 36], "900 K": [0.17, 0.4, 3.7, 34]}, "conductivity_over_relaxation_time_by_axis_1e18_per_ohm_m_s": {"best conducting": {"300 K": [0.072, 0.67, 4.8, 41], "600 K": [0.054, 0.51, 4.6, 39], "900 K": [0.18, 0.46, 4.3, 36]}, "second": {"300 K": [0.048, 0.47, 4.1, 41], "600 K": [0.044, 0.42, 4.0, 39], "900 K": [0.17, 0.42, 3.9, 36]}, "third": {"300 K": [0.03, 0.3, 3.0, 31], "600 K": [0.032, 0.3, 3.1, 31], "900 K": [0.16, 0.32, 3.0, 29]}}, "undoped_seebeck_coefficient_microvolt_per_K": {"300 K": -602, "600 K": -310, "900 K": -212}, "undoped_seebeck_coefficient_with_scattering_by_density_of_states_microvolt_per_K": {"300 K": -855, "600 K": -422, "900 K": -275}, "undoped_seebeck_coefficient_by_axis_microvolt_per_K": {"best conducting": {"300 K": -635, "600 K": -316, "900 K": -210}, "second": {"300 K": -458, "600 K": -301, "900 K": -238}, "third": {"300 K": -719, "600 K": -313, "900 K": -186}}, "undoped_conductivity_over_relaxation_time_1e18_per_ohm_m_s": {"300 K": 5.3e-05, "600 K": 0.022, "900 K": 0.21}, "undoped_conductivity_over_relaxation_time_by_axis_1e18_per_ohm_m_s": {"best conducting": {"300 K": 5.7e-05, "600 K": 0.023, "900 K": 0.23}, "second": {"300 K": 5.3e-05, "600 K": 0.021, "900 K": 0.21}, "third": {"300 K": 4.9e-05, "600 K": 0.021, "900 K": 0.2}}, "undoped_carriers_of_each_sign_per_cm3": {"300 K": 160000000000000.0, "600 K": 7.9e+16, "900 K": 9.8e+17}, "fermi_level_below_the_valence_band_top_eV": {"300 K": [-0.06, 0.0, 0.1, 0.31], "600 K": [-0.2, -0.08, 0.06, 0.29], "900 K": [-0.33, -0.19, 0.0, 0.26]}, "conductivity_mass_in_electron_masses": {"300 K": [0.56, 0.58, 0.72, 0.74], "600 K": [0.68, 0.68, 0.72, 0.78], "900 K": [0.74, 0.74, 0.76, 0.84]}, "seebeck_mass_in_electron_masses": {"300 K": [0.69, 0.72, 0.99, 1.6], "600 K": [1.0, 1.1, 1.2, 1.7], "900 K": [1.3, 1.3, 1.4, 1.7]}, "highest_power_factor_over_relaxation_time_1e10_W_per_m_K2_s": {"300 K": 9.2, "600 K": 31, "900 K": 57}, "doping_at_that_power_factor_per_cm3": {"300 K": 4e+20, "600 K": 1e+21, "900 K": 1e+21}, "seebeck_coefficient_at_that_power_factor_microvolt_per_K": {"300 K": 80, "600 K": 93, "900 K": 130}, "with_a_coefficient_of_at_least_100_microvolt_per_K": {"highest_power_factor_over_relaxation_time_1e10_W_per_m_K2_s": {"300 K": 7.9, "600 K": 31}, "doping_at_that_power_factor_per_cm3": {"300 K": 2e+20, "600 K": 8e+20}, "seebeck_coefficient_at_that_power_factor_microvolt_per_K": {"300 K": 101, "600 K": 101}}, "gap_of_these_bands_eV": 0.51}, "structure": {"cell": {"a": 12.928, "b": 5.87, "c": 5.886, "beta": 116}, "sites": [["Cu", "4c", 0.2498, 0, 0.3033], ["Hg", "2a", 0, 0.4863, 0], ["Sn", "2b", 0, 0.0386, 0.5], ["Te", "4c", 0.1473, 0.763, 0.8891], ["S", "4c", 0.1383, 0.251, 0.3928]], "relaxed_in": "r²SCAN+rVV10", "starting_structure": "a calculated one from the Open Quantum Materials Database"}, "ground_state": {"method": "r²SCAN+rVV10", "program": "dft", "energy_above_hull_meV_per_atom": 53, "magnetic_order": "none"}, "notes_on_the_results": {"notes": ["The bands are r²SCAN's, corrected by a fit to HSE06's own levels at 56 k-points. Near the edges the fit misses a point that is left out of it by about 19 meV, on average.", "The bands have a gap of 0.51 eV, against a gap of 0.04 eV in r²SCAN with spin–orbit coupling. HSE06 was made self-consistent on a thin k-mesh, which can widen a narrow gap by about 0.05 eV.", "Within 0.3 eV of their top, the valence bands have maxima at a point near k = (0.03, 0, −0.03) (one valley, in one spin–orbit branch). Here k is in the reciprocal axes of the conventional cell. Near the valence band's top the fit misses one of HSE06's own levels by 79 meV, so a valley there may be only the fit's, and the holes' masses and coefficients may be well off. Valleys with a barrier of under 15 meV between them count as one. Where the coupling parts the spins, a valley that is named for a point may lie beside it.", "If the real crystal has a gap, even HSE06 may leave it too narrow or closed, since the structure was relaxed without one, which can move the bonds that set it.", "The undoped crystal's own electrons and holes change the coefficient by 10 μV/K or more up to 10¹⁸ per cm³ at 600 K and up to 10¹⁹ at 900 K, and the second set's often at heavier doping and lower temperature too. Those values, of which some even have their sign reversed, hang on the gap, and on giving electrons and holes the same relaxation time.", "The highest power factor is sought among the dopings of 10¹⁷ to 10²¹ per cm³ that give the coefficient the carriers' own sign, and leave the Fermi level within 0.5 eV of the gap. At 600 and 900 K it is still rising at one of those limits. At 300 and 600 K its coefficient is under 100 μV/K in size, so the carriers' own conduction of heat would leave a poor thermoelectric."]}, "run_times": {"this_property": ["r²SCAN single point, 2 runs (8 atoms): 5 s (48 k-points) and 30 s (432 k-points) on 4 vCPUs.", "r²SCAN single point with band energies (8 atoms, 245 k-points, bands at 282 k-points): 44 s on 4 vCPUs (AMD EPYC 9R45).", "r²SCAN single point with band energies (8 atoms, 245 k-points, bands at 1,056 k-points): 94 s on 16 vCPUs (AMD EPYC).", "r²SCAN single point with band energies (8 atoms, 245 k-points, bands at 5 k-points): 3 s on one H100 GPU.", "r²SCAN+SOC single point with band energies, 9 runs (8 atoms, 245 k-points): from 30 s (bands at 4 k-points) to 56 s (bands at 106 k-points) on 16 vCPUs (AMD EPYC), summing to 6.4 min.", "Gaussian-process model of a hybrid's correction to the bands, 4 runs: 2 to 3 s each on 4 vCPUs (AMD EPYC), summing to 10 s.", "HSE06+SOC single point with band energies, 3 runs (8 atoms, 16 k-points, light settings): from 1.7 min (bands at 15 k-points) to 2.8 min (bands at 19 k-points) on 16 vCPUs (AMD EPYC), summing to 6.8 min.", "BoltzTraP2, band interpolation and Boltzmann transport (8 atoms, 8 bands, 407 irreducible k-points): 23 s on 4 vCPUs (AMD EPYC).", "BoltzTraP2, band interpolation and search for valleys (8 atoms, 8 bands, 407 irreducible k-points): 22 s on 4 vCPUs (AMD EPYC).", "Together these used 4.1 vCPU-hours and 3 s of an H100."]}}